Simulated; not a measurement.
{"formula": "LiAg2YBr6", "space_group": "R-3", "property": "Bader charges", "method": {"name": "r²SCAN+rVV10, with Bader's analysis of the density", "program": "our DFT code", "known_error": "In our tests on over 100 crystals, our DFT code's and VASP's mean charges of an element differed by 0.01 e in the median, and by about 0.3 e at most, in perchlorates, where our DFT code's match a calculation with all the electrons."}, "notes": ["A Bader charge is not an oxidation state: in a salt it's usually smaller, and in an alloy it also counts how the atoms share the space.", "Our own script averages the atoms' charges, and gives any maximum of the density on a bond between two like atoms of a non-metal or metalloid to those atoms.", "The remaining notes are on the crystal's structure and ground state.", "r²SCAN+rVV10 puts Cu's and Ag's filled d levels too high, so such a compound's gap is typically 1 to 2 eV too narrow, and can close."], "values": {"mean_charges_e": {"Li": 0.91, "Ag": 0.52, "Y": 2.11, "Br": -0.68}, "mean_basin_volumes_Å3": {"Li": 3.9, "Ag": 20.2, "Y": 14.7, "Br": 34.9}}, "structure": {"cell": {"a": 6.979, "c": 19.109}, "sites": [["Li", "3a", 0, 0, 0], ["Ag", "6c", 0, 0, 0.1828], ["Y", "3b", 0, 0, 0.5], ["Br", "18f", 0.002, 0.3532, 0.7478]], "relaxed_in": "r²SCAN+rVV10", "starting_structure": "a calculated one from the Alexandria database"}, "ground_state": {"method": "r²SCAN+rVV10", "program": "our DFT code", "energy_above_hull_meV_per_atom": 18, "magnetic_order": "none"}, "notes_on_the_results": {"notes": ["The remaining notes are on the crystal's structure and ground state.", "The crystal's relaxation began in space group R3 with 10 atoms in the primitive cell, and ended within 0.03 Å of the higher symmetry of space group R-3."]}, "run_times": {"this_property": ["Our DFT code, r²SCAN+rVV10 single point with Bader charges (10 atoms, 162 k-points): 66 s on 4 vCPUs (Intel Xeon)."]}}